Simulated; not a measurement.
{"formula": "RbScHBP2O9", "space_group": "P-1", "property": "spin–orbit splittings at the band edges", "method": {"name": "r²SCAN with spin–orbit coupling", "program": "dft", "known_error": "In our tests on 11 semiconductors with no atom heavier than tellurium, r²SCAN's split-off energies were typically 5% under the measured ones (in Carrier and Wei, arXiv:cond-mat/0403409), while its gaps are usually too narrow, and its spin splittings have had only one test against measurement (Sakano et al., arXiv:1205.3005)."}, "notes": ["The bands, and so the gap, were made self-consistent with spin–orbit coupling, with no atom moved.", "The crystal has an inversion, which with time reversal keeps every level twofold, so no band's spins are split.", "Coordinates of k are in the reciprocal axes of the conventional cell.", "The remaining notes are on the crystal's structure and ground state.", "The gap in r²SCAN is typically 20 to 30% too narrow, by our tests."], "values": {"r²SCAN_gap_without_the_coupling_eV": 5.55, "r²SCAN_gap_with_the_coupling_eV": 5.54, "valence_top_at": "zone-boundary point k = (0, 0.5, 0)", "conduction_bottom_at": "near k = (0.25, −0.25, 0.08)", "valence_spin_splitting_meV": 0, "valence_spin_splitting_coefficient_α_eV_Å": 0, "conduction_spin_splitting_meV": 0, "conduction_spin_splitting_coefficient_α_eV_Å": 0}, "structure": {"cell": {"a": 5.34, "b": 8.437, "c": 8.39, "alpha": 87.62, "beta": 80.13, "gamma": 86.71}, "sites": [["Rb", "2i", 0.2231, 0.324, 0.1215], ["Sc", "2i", 0.2178, 0.8072, 0.2005], ["H", "2i", 0.0928, 0.8713, 0.5213], ["B", "2i", 0.3862, 0.7248, 0.5633], ["P", "2i", 0.2883, 0.9403, 0.8049], ["P", "2i", 0.3103, 0.4187, 0.6969], ["O", "2i", 0.042, 0.9987, 0.7445], ["O", "2i", 0.0664, 0.3556, 0.7912], ["O", "2i", 0.2151, 0.799, 0.4589], ["O", "2i", 0.2241, 0.8289, 0.954], ["O", "2i", 0.2486, 0.5982, 0.6649], ["O", "2i", 0.3777, 0.338, 0.531], ["O", "2i", 0.4488, 0.0733, 0.8381], ["O", "2i", 0.458, 0.8415, 0.6686], ["O", "2i", 0.468, 0.6029, 0.2101]], "relaxed_in": "r²SCAN", "starting_structure": "a measured one from the Crystallography Open Database"}, "ground_state": {"method": "r²SCAN", "program": "dft", "energy_above_hull_meV_per_atom": 0, "magnetic_order": "none"}, "notes_on_the_results": {"notes": ["Without the coupling, neither edge is a threefold level that lies clear of the other bands, so no split-off energy is given."]}, "run_times": {"this_property": ["r²SCAN+SOC single point with band energies (30 atoms, 32 k-points, with a search for the band edges over many further k-points): 36 s on 16 vCPUs (AMD EPYC)."]}}